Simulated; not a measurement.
{"formula": "LaPdAu2", "space_group": "Cmcm", "property": "orbital make-up of the electronic states", "method": {"name": "r²SCAN, with Löwdin's projections of the states", "program": "our DFT code", "known_error": "In our tests on 61 crystals, our DFT code and VASP agreed within 0.05 eV on a centre and 1 point on a share nine times in ten, but another choice of orbitals often changes a share by 10 to 60% of itself, and typically moves a centre by 0.1 eV, or by 0.3 for an early metal's d and 0.7 for a metal's p."}, "notes": ["Our DFT code projects the states on free atoms' orbitals, made orthogonal by Löwdin's method, and our own script averages over energy, so counts and shares are approximate.", "A shell's centre is the mean energy of the middle 80% of its filled states, over all its element's atoms, and its marks are the means around their 10% and 90% points. Its count includes its share of the bonds, so a formally empty shell has one too.", "Energies are from the Fermi level, and states are counted down to −12 eV, or −17 for La 5d. A shell may have gaps between its marks, so its centre is a mean and needn't be a level. Weight in a distant band can pull a mark far out, and the centre too.", "Densities of states are of both spins, and are converged to about 5%, except beside narrow peaks and in dips. Those at the Fermi level are averaged over about 0.1 eV, so beside a steep edge they take in its tail.", "The rest of the states lies in shells that aren't named, such as most elements' outer s, or in no orbital, as between the atoms. Most metals' empty p shells aren't projected on, so their neighbours' counts and shares take in part of that weight.", "The d shell of La is wide enough to take in part of the neighbours' states, so its weight in the filled states and at the Fermi level can be too high.", "The f shell of La is empty in the free atom, so its count is mixed in from other states, and its weight in the filled states and at the Fermi level depends much on the projection.", "These states are calculated without spin–orbit coupling, which would split Au 5d."], "structure": {"cell": {"a": 4.397, "b": 10.192, "c": 7.616}, "sites": [["La", "4c", 0, 0.0758, 0.25], ["Pd", "4c", 0, 0.784, 0.25], ["Au", "8f", 0, 0.3682, 0.0559]], "relaxed_in": "r²SCAN", "starting_structure": "a calculated one from the Alexandria database"}, "values": {"filled_shells": {"La 5d": {"electrons_per_atom": 2.1, "centre_eV": -2.97, "lower_mark_eV": -5.8, "upper_mark_eV": -0.4}, "La 4f": {"electrons_per_atom": 0.2, "centre_eV": -2.56, "lower_mark_eV": -5.3, "upper_mark_eV": -0.3}, "Pd 4d": {"electrons_per_atom": 9.4, "centre_eV": -2.81, "lower_mark_eV": -5.1, "upper_mark_eV": -1.6}, "Au 5d": {"electrons_per_atom": 9.6, "centre_eV": -4.51, "lower_mark_eV": -5.6, "upper_mark_eV": -2.6}}, "states_at_the_fermi_level_per_eV_per_atom": 0.33, "mean_states_per_eV_per_atom_in_ranges_from_the_fermi_level": {"−1.5 to 0 eV": 0.43, "−0.3 to 0 eV": 0.34, "0 to 0.3 eV": 0.39, "0 to 1.5 eV": 0.49}, "shares_at_the_fermi_level_percent": {"La 5d": 39, "Pd 4d": 10, "Au 5d": 8, "La 4f": 5, "the rest": 38}, "states_at_the_fermi_level_per_eV_per_atom_of_its_element": {"La 5d": 0.51, "La 4f": 0.072, "Pd 4d": 0.14, "Au 5d": 0.05}}, "ground_state": {"method": "r²SCAN", "program": "our DFT code", "energy_above_hull_meV_per_atom": 0, "magnetic_order": "none"}, "notes_on_the_results": {"notes": ["Within 1.5 eV of the Fermi level the density of states, per eV and atom and averaged over about 0.1 eV, is highest (0.83) at the upper end of that range. Within 1.5 eV of the Fermi level it is lowest (0.33) at the Fermi level."]}, "run_times": {"this_property": ["Our DFT code, r²SCAN single point with density of states (8 atoms, 405 k-points, 2,304-point k-mesh for the density of states): 27 s on 16 vCPUs (AMD EPYC)."]}}